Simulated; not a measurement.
{"formula": "TaSe2", "space_group": "P-3m1", "property": "electron–phonon coupling and superconductivity", "method": {"name": "An attempt at harmonic phonons and their coupling to the electrons by linear response in PBEsol, with spin–orbit coupling", "program": "dft", "known_error": "In our tests on 11 heavy superconductors it gave 0.4 to 3.4 times the measured transition temperatures, and typically 0.8 times."}, "notes": ["The second relaxation and the linear response have no dispersion forces.", "The second relaxation has no spin–orbit coupling.", "It's in PBEsol since we don't run r²SCAN's linear response with spin–orbit coupling."], "structure": {"cell": {"a": 3.485, "c": 6.306}, "sites": [["Ta", "1a", 0, 0, 0], ["Se", "2d", "1/3", "2/3", 0.2592]], "relaxed_in": "r²SCAN+rVV10", "starting_structure": "a calculated one from the Materials Project"}, "values": {"electron_phonon_coupling_lambda": null, "superconducting_temperature_K": null}, "ground_state": {"method": "r²SCAN+rVV10", "program": "dft", "energy_above_hull_meV_per_atom": 28, "magnetic_order": "none"}, "notes_on_the_results": {"notes": ["No value is given. In PBEsol it has an imaginary harmonic phonon, of 4.2i meV at q = (0, 0.33, 0.33) in the reciprocal axes of the cell that is given. The crystal may distort, or be held by its atoms' own motion, or the functional may be wrong. A mode this small can also come from too few k-points. In that phonon, Ta has 62% of the atoms' mean square displacement and Se 38%. That displacement is 66% in the plane of a and b and 34% along c. Of the mean square motion between Ta and its nearest neighbours (Se), 5% is along the bonds and the rest across them. For the linear response, the crystal was first relaxed again in PBEsol, where its volume is 3.6% smaller.", "The remaining notes are on the crystal's structure and ground state.", "The crystal lies 28 meV per atom above another structure of this formula, a measured one (COD 2310532) in space group P6_3/mmc."]}, "run_times": {"this_property": ["PBEsol single point (3 atoms, 196 k-points): 4 s on 4 vCPUs (AMD EPYC).", "PBEsol relaxation (3 atoms, 648 k-points, 8 steps): 10 s on 4 vCPUs (AMD EPYC).", "PBEsol relaxation (3 atoms, 3,993 k-points, 5 steps): 9 s on 16 vCPUs (AMD EPYC).", "PBEsol+SOC DFPT electron–phonon coupling with its ground state, Boltzmann resistivity and Eliashberg equations, stopped early after an imaginary phonon (3 atoms, 288 k-points, 36-point q-mesh): 1.7 min on 60 vCPUs (Intel Xeon).", "Together these used 1.7 vCPU-hours."]}}